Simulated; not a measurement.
{"title": "On bare rutile SnO₂(110), Al(CH₃)₃ converts the oxide: one Sn atom leaves with CH₃ ligands, and the rest of the reagent stays", "sort": "conversion", "process": "A model of a step in thermal atomic layer etching. Materials and reagents are varied systematically, so this pair needn't be a known or workable etch.", "surface": "bare rutile SnO₂(110). The reacting atom is one of the top Sn atoms, chosen for its low coordination. It starts with 5 O as neighbours.", "notation": "Each energy is that of its equation's right side less the left, so it's negative where energy is released. What isn't in square brackets is a gas.", "series": [{"series": "On oxides, Al(CH₃)₃ converts the oxide: a metal atom leaves with CH₃ ligands, and the rest of the reagent stays", "what_changes": "the surface", "here": "bare rutile SnO₂(110)"}, {"series": "On the (110) face of a rutile dioxide, Al(CH₃)₃ converts the oxide: a metal atom leaves with CH₃ ligands, and the rest of the reagent stays", "what_changes": "the compound", "here": "SnO₂"}, {"series": "On bare rutile SnO₂(110), a reagent converts the oxide: one Sn atom leaves with CH₃ ligands, and the rest of the reagent stays", "what_changes": "the reagent", "here": "Al(CH₃)₃"}, {"series": "On bare rutile SnO₂(110), M(CH₃)₃ converts the oxide: one Sn atom leaves with CH₃ ligands, and the rest of the reagent stays", "what_changes": "the central atom M", "here": "Al"}], "method": {"slab": "The slab was cut from the bulk crystal, with 4 trilayers, of which the lowest 2 are held. Its back is bare and relaxed. For this record DFT relaxed all but the 72 held atoms of the slab's 144 (Sn₄₈O₉₆), in a periodic cell of 11.71 by 11.71 Å at 70° (1.29 nm²) that is 32.5 Å high.", "dft": "Plane-wave PAW DFT in our DFT code, with a cutoff of 570 eV (around which the plane waves fade out), the Γ point alone, Gaussian smearing of 0.02 eV and a dipole correction. Each gas is one molecule in a box, at the same cutoff. Structures were converged on r²SCAN+rVV10's own forces, to 0.03 eV/Å unless a doubt says otherwise, by our optimiser, in which a learned potential only chooses the next point. Each energy is then a single point with a search for lower electronic states, magnetic ones included. The values in HSE06-D3(BJ), rev-vdW-DF2, RPBE and ωB97M-V are such single points on r²SCAN+rVV10's structures, and not those methods' own minima or saddles. RPBE has no dispersion term, so can put a state that dispersion binds, as it does a large adsorbed molecule, far too high.", "search": "Each changed surface was searched with the potential PET-MAD-S 1.6, learned from r²SCAN without spin, with D3(BJ) added, in 576 relaxations from random starts, short hot dynamics, ligands placed anew and hops of anions. Only forms in which every ligand is whole and bonded to some metal atom or the new centre, and no other metal atom has moved by over 1.6 Å, were counted. Those counts include a deeper search, from new starts and with more moves of anions, for the surface with 2 Al in place of its Sn atom, and 2 CH₃ adsorbed. Molecules' shapes and spins were searched with the learned potential OrbMol-v2. DFT relaxed the lowest one or few of each, and its own lowest is given. A lower form may exist."}, "known_errors": ["This sort of step hasn't been checked against measurements on surfaces.", "A search with twice the effort and another seed led DFT to a form of one of the changed surfaces over 0.1 eV lower in 11 of 46 repeated cases (by up to 1.33 eV). Those repeats were made without any deeper search. On halides, slabs with 1.5 to 2.1 times the atoms changed 12 cases' energies by 0.076 eV on average (2.1% of their mean size), and by at most 0.22. VASP, on the same structures and where it found the same total moments, changed 26 cases' energies by 0.035 eV on average (1.3% of their mean size), and by at most 0.18. A finer k-mesh changed 24 cases' energies by 0.007 eV on average (0.2% of their mean size), and by at most 0.08.", "With two or more ligands on the atom, one search alone can miss a far lower form. ", "Molecules and crystals passed our check of the changes between like cases, against measured or tabulated enthalpies, which include the vibrations that these energies lack. r²SCAN+rVV10's mean errors, with their shares of the enthalpies' mean size, were 0.17 eV (5%) for 19 sublimations of halides, 0.10 eV (9%) for 13 gaseous dimers and adducts, 0.31 eV (33%) for 9 gas reactions that each exchange two to four F for Cl (half of it from InF₃ alone) and 0.33 eV (35%) for 4 reactions that form gaseous acetylacetonates. In the first two groups its values mostly lie above the enthalpies. On r²SCAN+rVV10's structures the four shares were 4, 8, 50 and 52% in HSE06-D3(BJ); 11, 10, 39 and 46% in rev-vdW-DF2; 43, 42, 41 and 53% in RPBE; 4, 5, 35 and 24% in ωB97M-V.", "Energies are electronic ones, extrapolated to no smearing, with no zero-point, thermal or entropy terms and no spin–orbit coupling. They hold for this slab and coverage, and the slab's size wasn't varied for this case.", "These are differences between minima. No barrier was calculated, nor any decomposition of the ligands, and each gas is the one written molecule, though some would condense or form larger ones.", "A conversion counts from the free reagent and the bare surface, so it includes the binding of all that stays. The merely adsorbed reagent may lie far lower, so a negative value doesn't show that the oxide is etched."], "doubts": ["Binding on this face changes with the number of layers. On the bare slab, split water is bound about 0.1 eV (6%) more weakly than with five or six."], "values": [{"quantity": "energy of the conversion", "definition": "[the starting surface] + 2 Al(CH₃)₃ → [the surface with 2 Al in place of its Sn atom, and 2 CH₃ adsorbed] + Sn(CH₃)₄", "eV": {"r²SCAN+rVV10": -7.77, "HSE06-D3(BJ)": -8.02, "rev-vdW-DF2": -7.43, "RPBE": -6.31, "ωB97M-V": -8.05}, "agreement": "The 4 methods with dispersion agree on the sign, and span 0.62 eV, or 8% of r²SCAN+rVV10's value. RPBE, without dispersion, has the same sign as r²SCAN+rVV10."}], "notes": ["In the search for the surface with 2 Al in place of its Sn atom, and 2 CH₃ adsorbed, the learned potential met a form 2.56 eV below its own lowest, in which a ligand broke up or bonded to another atom than a metal's, and which DFT didn't calculate. That form was passed over, so the state may be metastable."], "states": {"about": "All of these are r²SCAN+rVV10's, unless a key names another method. An atom's number is its place in the cell, and a bonded neighbour is any atom within about 1.3 times the sum of the covalent radii. A slab's gap and edges are those of the whole thin slab at its k-points, surface states and underside included, so they aren't the material's own. Where a molecule has no bound empty level, its LUMO is a state of its box. The dipole is the whole cell's, and is positive where its positive end is on top. Numbers differ from state to state. Positions are those of the reacting atom, its ligands and their bonded neighbours, or of the atoms around a vacancy, with the vacuum along +z.", "each": [{"state": "the starting surface", "formula": "Sn₄₈O₉₆", "bonded_neighbours_Å": {"Sn116": "O104 1.98, O127 2.05, O128 2.05, O134 2.05, O133 2.05"}, "bonds_that_tie_it_to_the_surface_Å": {"Sn116": [1.98, 2.05, 2.05, 2.05, 2.05]}, "bader_charges_e": {"Sn116": 2.53}, "gap_eV": {"r²SCAN+rVV10": 1.44, "HSE06-D3(BJ)": 2.43}, "band_edges_from_the_vacuum_eV": {"r²SCAN+rVV10": {"highest_filled": -7.84, "lowest_empty": -6.4}, "HSE06-D3(BJ)": {"highest_filled": -8.65, "lowest_empty": -6.22}}, "dipole_e_Å": -0.02}, {"state": "Al(CH₃)₃", "formula": "AlC₃H₉", "bonded_neighbours_Å": {"Al1": "C2 1.95, C10 1.95, C6 1.95"}, "bader_charges_e": {"Al1": 2.35, "C10": -0.75}}, {"state": "the surface with 2 Al in place of its Sn atom, and 2 CH₃ adsorbed", "formula": "Al₂Sn₄₇C₂H₆O₉₆", "other_starts_relaxed_by_dft_lie_higher_by_eV": [0.26, 0.26, 0.44, 0.51], "bonded_neighbours_Å": {"Al144": "O142 1.81, O126 1.86, O127 1.86, C146 1.93", "Al145": "O104 1.74, O132 1.77, O133 1.78, O110 1.82"}, "bonds_that_tie_it_to_the_surface_Å": {"Al144": [1.81, 1.86, 1.86], "Al145": [1.74, 1.77, 1.78, 1.82]}, "ligands'_bonds_to_metal_atoms_Å": ["CH₃: C146–Al144 1.93", "CH₃: C150–Sn119 2.14"], "bader_charges_e": {"Al144": 2.49, "Al145": 2.57, "C146": -0.78, "C150": -0.37, "sum over the ligands": -0.98}, "gap_eV": {"r²SCAN+rVV10": 1.47, "HSE06-D3(BJ)": 2.28}, "band_edges_from_the_vacuum_eV": {"r²SCAN+rVV10": {"highest_filled": -7.58, "lowest_empty": -6.11}, "HSE06-D3(BJ)": {"highest_filled": -8.21, "lowest_empty": -5.93}}, "dipole_e_Å": 0.12}, {"state": "Sn(CH₃)₄", "formula": "SnC₄H₁₂", "bonded_neighbours_Å": {"Sn1": "C14 2.15, C6 2.15, C10 2.15, C2 2.15"}, "bader_charges_e": {"Sn1": 1.61, "C2": -0.39, "C6": -0.39, "C10": -0.39, "C14": -0.39}, "homo_lumo_gap_eV": {"r²SCAN+rVV10": 6.39, "HSE06-D3(BJ)": 6.62}}]}, "run_times": ["r²SCAN+rVV10 relaxation in our DFT code, with the learned potential PET-MAD choosing the steps, 6 runs (144 to 153 atoms): 77 to 141 s each on 16 vCPUs (AMD EPYC, Intel Xeon).", "r²SCAN+rVV10 single point in our DFT code, with a search for lower electronic states, 6 runs (144 to 153 atoms): 75 to 362 s each on 16 vCPUs (AMD EPYC, Intel Xeon).", "search for low forms with the learned potential PET-MAD and D3(BJ), 4 runs (147 to 153 atoms): 2,663 to 4,626 s each on 16 vCPUs (AMD EPYC, Intel Xeon).", "search for low forms with the learned potential PET-MAD and D3(BJ) (144 atoms): 1,638 s on 32 vCPUs (Intel Xeon).", "rev-vdW-DF2 single point in our DFT code, with a search for lower electronic states, 2 runs (144 to 153 atoms): 55 to 297 s each on 16 vCPUs (AMD EPYC, Intel Xeon).", "RPBE single point in our DFT code, with a search for lower electronic states, 2 runs (144 to 153 atoms): 53 to 57 s each on 16 vCPUs (AMD EPYC).", "HSE06-D3(BJ) single point in our DFT code, with a search for lower electronic states (144 atoms): 14 s on one H200.", "ωB97M-V single point in our DFT code, with a search for lower electronic states (144 atoms): 31 s on one H200.", "search for a molecule's low forms with the learned potential OrbMol-v2, 2 runs (13 to 17 atoms): 18 to 56 s each on 8 vCPUs (AMD EPYC).", "r²SCAN+rVV10 relaxation of a molecule in our DFT code, with the learned potential OrbMol-v2 choosing the steps, 2 runs (13 to 17 atoms): 20 to 38 s each on 16 vCPUs (AMD EPYC).", "r²SCAN+rVV10 single point of a molecule in our DFT code, with a search for lower electronic states, 2 runs (13 to 17 atoms): 50 to 147 s each on 8 vCPUs (AMD EPYC, AMD EPYC 9755).", "rev-vdW-DF2 single point of a molecule in our DFT code, with a search for lower electronic states, 2 runs (13 to 17 atoms): 33 to 106 s each on 8 vCPUs (AMD EPYC, AMD EPYC 9755).", "RPBE single point of a molecule in our DFT code, with a search for lower electronic states, 2 runs (13 to 17 atoms): 19 to 48 s each on 8 vCPUs (AMD EPYC, AMD EPYC 9755).", "HSE06-D3(BJ) single point of a molecule in our DFT code, with a search for lower electronic states (13 atoms): 41 s on 8 vCPUs (AMD EPYC).", "a run of our DFT code that needed more memory (13 atoms): 31 s on 8 vCPUs (AMD EPYC).", "ωB97M-V single point of a molecule in our DFT code, with a search for lower electronic states (13 atoms): 19 s on one H200.", "HSE06-D3(BJ) single point in our DFT code, with a search for lower electronic states (153 atoms): 977 s on 16 vCPUs (AMD EPYC 9755).", "ωB97M-V single point in our DFT code, with a search for lower electronic states (153 atoms): 1,877 s on 16 vCPUs (AMD EPYC).", "HSE06-D3(BJ) single point of a molecule in our DFT code, with a search for lower electronic states (17 atoms): 37 s on 16 vCPUs (AMD EPYC).", "ωB97M-V single point of a molecule in our DFT code, with a search for lower electronic states (17 atoms): 197 s on 16 vCPUs (Intel Xeon)."]}